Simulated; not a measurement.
{"formula": "SrPd2Sb", "space_group": "R-3m", "property": "optical response and colour of a metal", "method": {"name": "r²SCAN", "program": "dft", "known_error": "In our tests on 21 metals, its reflectance near 633 nm missed the measured one by 4 percentage points in the median, but by 19 to 28 in copper, TiN and AuAl₂, and in an earlier test by 38 in VN."}, "notes": ["The spectrum is that of independent particles, without local fields or spin–orbit coupling. The free electrons' damping isn't calculated, but taken as 0.1 eV. The transitions between bands are smeared by 0.1 eV, and their lifetimes, which would smooth peaks and dips, are left out.", "A reflectance is a flat surface's at normal incidence, and the colour is that of its mirror reflection in daylight. They and ε are means over polarisations. The film is free-standing and has that mean ε, and the sunlight is AM1.5G. The sphere is far smaller than the wavelength, and a value for a range is a mean over photon energy. The dip is the lowest clear local minimum from 390 to 750 nm, and its place is only rough.", "The lowest plasmon is taken as the first energy at which ε₁ rises through zero with an ε₂ under 2, or under 5 if that zero is sharp. The strongest peak of energy loss can lie far higher."], "caution": "The crystal's structure or ground state is in some doubt; see the notes after the results.", "structure": {"cell": {"a": 4.613, "c": 15.547}, "sites": [["Sr", "3a", 0, 0, 0], ["Pd", "6c", 0, 0, 0.1979], ["Sb", "3b", 0, 0, 0.5]], "relaxed_in": "r²SCAN", "starting_structure": "a calculated one from the Alexandria database"}, "values": {"unscreened_plasma_energy_of_free_electrons_eV": 4.84, "least_unscreened_plasma_energy_over_polarisations_eV": 1.36, "polarisation_of_plasmon_and_onset": "across c", "lowest_plasmon_eV": 2.65, "interband_onset_eV": null, "width_of_clear_window_above_plasmon_eV": 0.0, "reflectance_percent": {"450 nm": 25, "550 nm": 55, "633 nm": 58, "650 nm": 59}, "permittivity_at_633_nm": {"ε1": -2.4, "ε2": 11}, "dip_in_reflectance": {"wavelength_nm": 440, "reflectance_percent": 25}, "interband_ε2": {"0.5 eV": 2.3, "0.75 eV": 8.9, "1 eV": 15, "1.25 eV": 17, "1.5 eV": 11, "2 eV": 11, "3 eV": 5.5, "5 eV": 4.9}, "plasmonic_quality_−ε1/ε2_at_633_nm": 0.22, "colour_CIELAB": {"L*": 78, "a*": -5, "b*": 31, "C*": 31}, "sunlight_absorbed_by_an_opaque_piece_percent": 45, "daylight_through_a_10_nm_film_percent": 48, "width_of_hyperbolic_range_eV": 0.46, "absorption_of_a_small_sphere_in_water_um2_per_um3": {"400 to 700 nm": 30, "700 to 1350 nm": 4.9}, "mean_interband_ε2_from_800_to_2500_nm": 12}, "ground_state": {"method": "r²SCAN", "program": "dft", "energy_above_hull_meV_per_atom": 50, "magnetic_order": "none"}, "notes_on_the_results": {"notes": ["The free electrons' plasma energy is 4.84 eV (5.8 across c and 1.4 along c). The plasmon is given for light polarised across c, where the crystal conducts best. With the transitions between bands, the lowest plasmon lies at 2.65 eV, where that polarisation's ε₁ rises through zero and ε₂, with the free electrons' part, is 3.0. With such a loss a zero counts only if its width is under a fifth of its energy, and this one's width is 0.49 eV. By axis, the lowest plasmons are: 2.65 eV across c and none under 8 eV (a zero at 0.35 eV is too damped) along c.", "Up to 8 eV, the mean ε₂ of the transitions between bands has local peaks of 18 at 1.2 eV and 7.6 at 3.8 eV. For light polarised across c, the ε₂ of the transitions between bands is already over 1 at 0.3 eV, the lowest energy that is looked at, so no onset is given. It is over 1 at the plasmon, so no clear window, in which it would stay under 1, opens there.", "At 633 nm, by axis, ε is −7.0 + 7.3i across c and 6.7 + 18i along c. Depending on the polarisation, it reflects 63% across c and 47% along c, a contrast of 16 points.", "Between 0.5 and 5 eV, a small sphere of it in water absorbs with its most prominent peak at 2.45 eV, where its cross-section for each volume is 56 μm² per μm³ and ε is −2.8 + 3.4i for the polarisation that absorbs most. By 5 eV that cross-section has risen further, to 74. The sphere's plasmon needs ε₁ near −3.5 and a small ε₂.", "From 0.40 eV to 0.86 eV the crystal is hyperbolic: ε₁ is negative for one polarisation and positive for another, and in both larger in size than ε₂. The loss matters least at 0.56 eV, where ε is −87 + 21i across c and 9.9 + 1.3i along c. Its lower end is set by the positive ε₁, and just beyond it ε is 3.0 + 3.3i along c. Its upper end is set by the negative ε₁, and just beyond it ε is −24 + 24i across c. The next widest such range is from 1.38 to 1.70 eV.", "The remaining notes are on the crystal's structure and ground state.", "The crystal lies 50 meV per atom above another structure of this formula, one built by analogy with a form of SrPd₂Ge, in space group Pna2_1."]}, "run_times": {"this_property": ["r²SCAN single point with independent-particle optics (4 atoms, 675 k-points, 74 bands, k·p interpolation between the k-points): 69 s on 4 vCPUs (Intel Xeon)."]}}